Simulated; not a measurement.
{"material": "amorphous Si₇₉B₁₁Li₁₀ oxide", "nominal_atomic_percent": {"B": 3.94, "Li": 3.58, "O": 64.22, "Si": 28.26}, "how_its_cells_were_made": "The learned potential PET-MAD-S 1.6 cooled 6 melts of about 100 atoms (starting temperature 4400 to 4500 K) at 120 K/ps, with its pressure corrected to DFT's, to 45% of their starting temperature, and then to 300 K in a few ps. VASP, in r²SCAN+rVV10 without spin, then relaxed each glass's atoms and volume at 0 K. Springs kept the hot anions from pairing. So fast a quench leaves more disorder than a real glass has, and the composition may really crystallise or unmix.", "cell": "Number 4 of 6. One cell's values scatter about the glass's.", "atoms_in_the_cell": {"B": 4, "Li": 2, "O": 63, "Si": 28}, "structure": {"method": "A learned potential's quench, last relaxed in r²SCAN+rVV10 by our DFT code.", "cubic_cell_side_angstrom": 11.067, "positions_angstrom": {"B": [[3.91, 2.25, 7.2], [5.62, 0.59, 10.62], [4.69, 1.58, 5.04], [9.32, 3.0, 4.83]], "Li": [[1.21, 5.69, 3.14], [3.47, 1.27, 9.5]], "O": [[7.42, 3.26, 2.74], [0.36, 1.92, 8.26], [6.34, 0.17, 0.72], [3.39, 1.62, 1.85], [4.0, 8.38, 6.74], [1.27, 10.97, 1.1], [6.61, 8.56, 7.21], [5.84, 6.56, 5.72], [9.87, 9.99, 1.61], [4.37, 10.83, 10.34], [8.62, 7.81, 0.83], [7.3, 6.96, 9.8], [0.27, 3.79, 10.5], [10.73, 10.86, 5.15], [1.72, 7.48, 5.91], [1.39, 4.99, 1.58], [2.78, 2.67, 7.84], [5.69, 1.87, 4.17], [10.52, 8.6, 6.57], [4.22, 2.54, 5.91], [1.42, 1.57, 5.88], [1.06, 4.03, 6.46], [2.79, 8.78, 10.4], [1.18, 7.93, 8.47], [9.25, 3.44, 0.88], [5.0, 10.54, 2.79], [9.51, 5.74, 10.68], [0.23, 9.04, 10.71], [7.48, 5.05, 7.39], [6.54, 0.54, 9.52], [4.69, 1.47, 7.99], [10.82, 6.1, 7.13], [4.14, 0.34, 5.08], [4.96, 6.08, 10.7], [4.97, 1.9, 10.73], [1.35, 10.56, 8.91], [6.44, 4.16, 9.79], [1.97, 10.07, 5.92], [6.01, 9.55, 4.95], [8.46, 9.86, 5.78], [0.92, 2.4, 1.67], [8.96, 3.68, 9.24], [8.22, 2.2, 4.98], [5.23, 6.46, 8.12], [6.61, 0.17, 6.87], [9.7, 3.79, 5.89], [2.73, 3.21, 11.02], [10.01, 10.86, 7.75], [1.68, 0.51, 3.56], [7.08, 2.54, 7.8], [9.06, 5.41, 2.68], [7.17, 5.5, 0.86], [9.88, 3.17, 3.58], [8.35, 6.21, 5.14], [5.0, 3.91, 1.15], [5.2, 8.51, 9.49], [5.11, 8.88, 0.91], [10.84, 5.81, 4.56], [10.45, 0.41, 10.36], [6.57, 4.22, 5.02], [9.43, 7.91, 3.33], [3.52, 8.92, 4.28], [7.38, 9.43, 2.38]], "Si": [[2.79, 8.69, 5.72], [5.38, 7.53, 6.93], [1.32, 2.58, 7.12], [8.17, 6.51, 0.03], [9.94, 10.07, 6.33], [6.94, 9.81, 6.24], [1.42, 9.05, 9.61], [5.87, 4.82, 0.13], [9.78, 4.14, 10.56], [4.32, 9.26, 10.6], [8.92, 3.81, 2.4], [1.32, 3.7, 0.7], [8.84, 8.81, 2.06], [6.02, 10.01, 1.67], [9.38, 6.39, 3.92], [4.04, 2.64, 0.73], [7.49, 3.9, 8.57], [1.24, 0.2, 5.08], [10.86, 4.94, 6.0], [6.93, 2.87, 4.23], [1.82, 1.12, 2.06], [0.53, 7.52, 7.05], [4.67, 10.09, 4.26], [5.69, 6.99, 9.57], [10.95, 10.41, 0.46], [6.3, 1.16, 8.09], [11.05, 0.43, 8.83], [7.07, 5.49, 5.87]]}}, "density": {"method": "The volume that VASP's r²SCAN+rVV10 gave after the learned potential's quench.", "known_error": "It was 4% from the measured density (root mean square) in 45 oxide glasses and dense films.", "g_per_cm3": 2.27}, "thermal_conductivity": {"method": "Calculated by the harmonic theory of Allen and Feldman, in r²SCAN+rVV10 without spin, by our plane-wave PAW DFT code. That relaxed the cell's atoms again at its volume, to 0.003 eV/Å, and found its force constants by perturbation theory, at 500 eV and Γ. They were interpolated to 4×4×4 wavevectors, with the long-ranged forces of the Born charges. A mode's diffusivity sums its couplings to the others by the heat flux, and we gave that sum's delta function a Gaussian's standard deviation of 1.6 meV, which is four spacings of the lower half of the modes. The modes have Bose–Einstein statistics, and the structure is frozen at every temperature. Anharmonicity, the long free paths of sound waves, any electrons' heat and a film's interfaces are left out.", "known_error": "It usually reads low, and it failed its check on films. For about 55 bulk oxide glasses at room temperature, it gave a median 0.8 of the measured value, and 0.65 to 1.1 for eight in ten. About a quarter of those were measured as diffusivities, which we multiplied by our own heat capacities. For 19 oxide and nitride films the median was 0.8 too, but that range was 0.5 to 1.6, and it predicted the changes between one laboratory's films no better than assuming none. In–Zn and In–Ga–Zn oxides read 0.45 to 0.75, and no oxide of Hf or Zr could be checked. Other temperatures are nearly unchecked, and the cold values can be much lower still, as Si₃N₄'s was at 100 K.", "cautions": ["Some of these results are doubtful; see the notes after them."], "at_300_k_w_per_m_k": 0.846, "along_x_y_and_z_at_300_k_w_per_m_k": [0.905, 0.798, 0.835], "by_temperature_w_per_m_k": {"100 K": 0.417, "150 K": 0.579, "200 K": 0.695, "250 K": 0.78, "300 K": 0.846, "400 K": 0.938, "500 K": 0.997, "600 K": 1.04}, "notes_on_the_results": {"cautions": ["In this cell, some interpolated modes away from Γ are imaginary, and are left out."]}}, "dielectric_response": {"method": "Perturbation theory in r²SCAN+rVV10 by our DFT code, on a shifted 2×2×2 mesh, with the ions' part from the harmonic modes at Γ. One soft mode can dominate that part in a cell.", "known_error": "These weren't themselves checked against measurements. In 356 oxide cells both constants were a median 2% above those of a method in VASP, whose static constant erred by about 25% against measured oxides. That one was 1.6 to 1.8 times too high for five of nine films with much La or Zr, and only 0.4 to 0.6 of the four highest measured constants, those of Nb₂O₅, SrTa₂O₆, LaLuO₃ and a bismuth borate.", "electronic_dielectric_constant": 2.2, "static_dielectric_constant": 4.13, "mean_born_charges_e": {"B": 2.17, "Li": 1.06, "O": -1.59, "Si": 3.18}}, "run_times": ["r²SCAN+rVV10 relaxation, perturbation theory with a field and Allen–Feldman sums in our DFT code (97 atoms): 423 s on 16 vCPUs (AMD EPYC)."]}